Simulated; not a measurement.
{"formula": "Cs4La3YO8", "space_group": "R-3m", "property": "band gap", "method": {"name": "HSE06, without phonons or spin–orbit coupling, but for the values that name the coupling", "program": "dft", "known_error": "In our tests on 150 semiconductors to which it gave 1 to 4 eV, HSE06 missed the measured gap by 0.3 eV on average, and was up to about 1 eV too narrow in ionic ones."}, "notes": ["Whether the gap is direct is left open, since the calculated cell is nearly 4 copies of a smaller one, whose bands it folds together.", "In our tests on 16 gaps under 4 eV, HSE06 with the coupling was 0.2 eV narrower than measured on average, and it can be 1 eV narrower in an ionic crystal."], "values": {"band_gap_eV": 3.83, "gap_type": null, "least_direct_gap_eV": null, "band_gap_with_spin_orbit_eV": 3.73}, "structure": {"cell": {"a": 7.419, "c": 20.657}, "sites": [["Cs", "3a", 0, 0, 0], ["Cs", "9e", 0.5, 0, 0], ["La", "9d", 0.5, 0, 0.5], ["Y", "3b", 0, 0, 0.5], ["O", "6c", 0, 0, 0.2235], ["O", "18h", 0.16, 0.84, 0.5562]], "relaxed_in": "r²SCAN", "starting_structure": "a calculated one from the Alexandria database"}, "ground_state": {"method": "r²SCAN", "program": "dft", "energy_above_hull_meV_per_atom": 14, "band_gap_eV": 2.9, "magnetic_order": "none"}, "notes_on_the_results": {"notes": ["The gap with spin–orbit coupling is HSE06's, less the 0.10 eV that the coupling takes from the gap in r²SCAN on this structure."]}, "run_times": {"this_property": ["HSE06 single point with band energies (16 atoms, 3×3×3 k-mesh, bands at 4 k-points): 41 s on 16 vCPUs (Intel Xeon).", "r²SCAN+SOC single point with band energies (16 atoms, 3×3×3 k-mesh, with a search for the band edges over many further k-points): 13 s on 16 vCPUs (Intel Xeon).", "Together these used 14 vCPU-minutes.", "Of these, the runs added for a study of the band edges with spin–orbit coupling (methods run: r²SCAN+SOC) used 3.5 vCPU-minutes.", "A calculation may also rest on runs that weren't added for it."]}}